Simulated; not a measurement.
{"formula": "YFeCuSi2", "space_group": "I-4m2", "property": "magnetic ground state among collinear orders", "method": {"name": "r²SCAN", "program": "dft", "known_error": "On metals of V to Ni other than oxides and halides in our tests, it told rightly whether a magnet has a net moment or is an antiferromagnet in 82 of 96, made strong magnets' net moments 14% too large on average, and gave moments to 13 of 22 that have no magnetic order. Its competing phases and elements may have used any of our builds. Put on one zero, their energies agreed within 0.13 meV per atom in nine of ten, but about one magnetic run in fifty ended in another state."}, "notes": ["The moments are spins alone, and a site's is that within a sphere whose radius is about 0.4 of its atom's shortest bond.", "r²SCAN puts the magnetic metals Cr, Fe and Co too low in energy beside many of their compounds, so one that has been made can seem unstable, most of all where that element is among its competing phases.", "Plain r²SCAN's moments in the antiferromagnetic metals that we tested were about right where the measured ones are large, but 1 to 2 μB too high where those are about 2 μB or less. Plain r²SCAN also gives moments, small or large, to many metals that have no magnetic order."], "caution": "Some of these results are doubtful; see the notes after them.", "structure": {"cell": {"a": 3.986, "c": 9.792}, "sites": [["Y", "2a", 0, 0, 0], ["Fe", "2c", 0, 0.5, 0.25], ["Cu", "2d", 0, 0.5, 0.75], ["Si", "4e", 0, 0, 0.3764]], "relaxed_in": "r²SCAN", "starting_structure": "a calculated one from the Open Quantum Materials Database"}, "values": {"magnetic_order": "antiferromagnetic", "kind_of_order_is_decided_in_this_method": true, "net_moment_μB_per_formula_unit": 0.0, "site_moments_μB": {"Fe": [2.15, -2.15]}, "list_of_orders": [{"order": "the ground state's order (spins opposed in all of the Fe–Fe pairs at 3.98 Å, none at 5.63 Å and half at 5.65 Å)", "energy_meV_per_magnetic_atom": -62}, {"order": "parallel spins", "energy_meV_per_magnetic_atom": 0}, {"order": "spins opposed in none of the Fe–Fe pairs at 3.98 Å, none at 5.63 Å and all at 5.65 Å", "energy_meV_per_magnetic_atom": 51}, {"order": "spins opposed in half of the Fe–Fe pairs at 3.98 Å, all at 5.63 Å and half at 5.65 Å", "energy_meV_per_magnetic_atom": 71}]}, "ground_state": {"method": "r²SCAN", "program": "dft", "energy_above_hull_meV_per_atom": 22}, "notes_on_the_results": {"notes": ["By their coarse meshes of k-points, the list's energies can be several meV off.", "Spins are opposed in all of the Fe–Fe pairs at 3.99 Å and in 1/3 at 5.65 Å. The spins form alternating (110) layers, 2.8 Å apart.", "This is the lowest state found from nine collinear starts. The list's distances and energies, per Fe, are from rougher runs with fewer k-points, on the structure relaxed from parallel spins. With the two compared states relaxed and with the full k-points, this state lies 63 meV per Fe below parallel spins. The list leaves out the state without moments, which lies at +537."]}}